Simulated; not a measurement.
{"formula": "MnTiWO6", "space_group": "P-31c", "property": "Bader charges", "method": {"name": "r²SCAN+U (U = 1.7 eV on Mn, 1.4 eV on Ti and 3 eV on W), with Bader's analysis of the density", "program": "our DFT code", "known_error": "In our tests on over 100 crystals, our DFT code's and VASP's mean charges of an element differed by 0.01 e in the median, and by about 0.3 e at most, in perchlorates, where our DFT code's match a calculation with all the electrons."}, "notes": ["A Bader charge is not an oxidation state: in a salt it's usually smaller, and in an alloy it also counts how the atoms share the space.", "Our own script averages the atoms' charges, and gives any maximum of the density on a bond between two like atoms of a non-metal or metalloid to those atoms.", "The values leave out spin–orbit coupling.", "The remaining notes are on the crystal's structure and ground state.", "In our tests on oxides of divalent Mn or Ni, the gap in r²SCAN with a U was mostly too narrow, by up to 1.8 eV.", "r²SCAN+U can choose the wrong magnetic order, or give one to a crystal that really has none."], "values": {"mean_charges_e": {"Mn": 1.65, "Ti": 2.37, "W": 3.19, "O": -1.2}, "mean_basin_volumes_Å3": {"Mn": 10.2, "Ti": 6.8, "W": 8.5, "O": 12.9}}, "structure": {"cell": {"a": 5.079, "c": 9.189}, "sites": [["Mn", "2b", 0, 0, 0], ["Ti", "2c", "1/3", "2/3", 0.25], ["W", "2d", "2/3", "1/3", 0.25], ["O", "12i", 0.006, 0.3613, 0.6363]], "relaxed_in": "r²SCAN+U (U = 1.7 eV on Mn, 1.4 eV on Ti and 3 eV on W)", "starting_structure": "a calculated one from the Alexandria database"}, "ground_state": {"method": "r²SCAN+U", "program": "our DFT code", "energy_above_hull_meV_per_atom": 61, "magnetic_order": "antiferromagnetic"}, "run_times": {"this_property": ["Our DFT code, r²SCAN+U single point with Bader charges (18 atoms, 256 k-points, spin-polarised): 25 s on 16 vCPUs (AMD EPYC)."]}}